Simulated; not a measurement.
{"material": "amorphous Ge₃₁As₁₂Te₄₇Se₁₀", "nominal_atomic_percent": {"As": 12.0, "Ge": 31.0, "Se": 10.0, "Te": 47.0}, "how_its_cells_were_made": "A learned potential (a NEP) cooled 6 melts of about 100 atoms (starting temperature 1200 K) at 0.7 K/ps, under 0.3 GPa, and another, PET-MAD, annealed them. VASP, in r²SCAN+rVV10 without spin, then relaxed each glass's atoms and volume at 0 K. The melts were cooled under a load, which was chosen to bring six trial glasses near their measured densities. So fast a quench leaves more disorder than a real glass has, and the composition may really crystallise or unmix.", "cell": "Number 6 of 6. One cell's values scatter about the glass's.", "atoms_in_the_cell": {"As": 12, "Ge": 31, "Se": 10, "Te": 47}, "structure": {"method": "A learned potential's quench, last relaxed in r²SCAN+rVV10 by our DFT code.", "cubic_cell_side_angstrom": 14.675, "positions_angstrom": {"As": [[7.23, 6.9, 5.47], [7.48, 8.58, 3.68], [2.88, 0.98, 2.13], [3.96, 4.59, 10.37], [0.42, 13.5, 7.87], [0.31, 5.38, 0.56], [4.44, 4.8, 6.57], [2.77, 13.33, 7.12], [12.84, 13.77, 3.5], [14.52, 4.82, 11.6], [4.81, 6.75, 5.12], [9.2, 6.15, 8.99]], "Ge": [[12.36, 5.75, 6.67], [7.02, 5.34, 12.81], [9.55, 2.82, 11.73], [9.81, 7.9, 3.22], [1.91, 5.07, 6.65], [7.93, 10.37, 10.15], [1.58, 5.19, 9.91], [10.77, 14.67, 7.23], [8.78, 1.84, 13.83], [9.74, 8.17, 7.57], [11.35, 5.55, 10.07], [5.23, 5.15, 3.13], [14.21, 14.32, 14.5], [5.53, 1.9, 4.47], [0.84, 11.15, 10.74], [2.45, 9.08, 10.75], [4.35, 12.58, 3.58], [10.74, 1.8, 9.76], [6.04, 8.66, 9.84], [11.15, 9.07, 11.58], [1.27, 3.13, 0.02], [13.66, 10.18, 14.02], [1.64, 11.91, 1.3], [0.3, 10.54, 3.47], [7.28, 13.45, 4.64], [0.73, 7.16, 3.8], [10.36, 13.71, 3.57], [11.16, 2.92, 4.36], [7.13, 0.63, 10.31], [3.62, 1.06, 7.37], [4.87, 12.47, 10.05]], "Se": [[5.78, 11.56, 5.12], [3.56, 2.67, 0.57], [7.43, 8.77, 7.07], [9.18, 1.61, 7.92], [13.3, 11.04, 11.82], [4.0, 11.24, 1.68], [4.58, 5.84, 12.33], [4.83, 6.06, 8.61], [10.37, 4.43, 5.97], [6.96, 3.76, 4.28]], "Te": [[4.71, 9.12, 12.4], [1.09, 13.77, 10.48], [14.47, 4.9, 4.95], [14.59, 1.56, 1.72], [3.89, 10.32, 8.8], [11.78, 14.07, 9.53], [5.58, 0.11, 2.44], [6.24, 0.62, 6.6], [12.04, 8.1, 14.19], [12.96, 7.54, 10.17], [7.21, 14.49, 13.08], [9.58, 13.02, 12.81], [2.31, 5.94, 2.12], [10.96, 4.79, 12.56], [1.88, 13.7, 13.69], [8.48, 10.56, 12.74], [13.15, 11.76, 5.09], [7.27, 12.71, 9.06], [12.61, 0.93, 12.9], [10.33, 10.33, 8.98], [6.77, 6.96, 1.75], [4.36, 0.42, 10.09], [8.75, 12.19, 2.25], [4.84, 11.91, 12.6], [2.96, 2.38, 4.46], [1.03, 6.65, 13.08], [1.81, 9.06, 5.18], [1.36, 3.08, 8.29], [10.9, 1.16, 0.5], [10.33, 9.78, 1.36], [1.26, 2.61, 12.16], [13.39, 8.31, 2.76], [7.28, 3.58, 10.75], [1.21, 7.1, 8.15], [8.68, 7.48, 11.16], [9.2, 1.41, 3.41], [12.22, 4.47, 2.49], [1.43, 9.65, 14.6], [9.64, 5.53, 1.95], [7.15, 3.43, 0.31], [12.74, 1.07, 5.58], [14.53, 10.96, 8.26], [12.65, 3.46, 9.09], [2.04, 13.2, 4.61], [12.74, 12.3, 0.83], [11.47, 8.19, 5.38], [9.69, 12.66, 5.93]]}}, "density": {"method": "The volume that VASP's r²SCAN+rVV10 gave after the learned potential's quench.", "known_error": "It was about 4% under the measured density in 32 chalcogenide glasses and films.", "g_per_cm3": 5.22}, "thermal_conductivity": {"method": "Calculated by the harmonic theory of Allen and Feldman, in r²SCAN+rVV10 without spin, by our plane-wave PAW DFT code. That relaxed the cell's atoms again at its volume, to 0.003 eV/Å, and found its force constants by perturbation theory, at 300 eV and Γ. They were interpolated to 4×4×4 wavevectors. The long-ranged forces of the Born charges are left out in this cell, where the filled and empty levels at that k-point, which may be a defect's, lie within 0.5 eV, and the levels there are smeared by 0.05 eV. A mode's diffusivity sums its couplings to the others by the heat flux, and we gave that sum's delta function a Gaussian's standard deviation of 0.32 meV, which is four spacings of the lower half of the modes. The modes have Bose–Einstein statistics, and the structure is frozen at every temperature. Anharmonicity, the long free paths of sound waves, any electrons' heat and a film's interfaces are left out.", "known_error": "It usually reads low, and it failed its check on changes. For about 35 chalcogenide glasses and films at room temperature, it gave a median of about 0.75 of the measured value, and 0.6 to 1.15 for eight in ten. Most bulk selenides read about 0.7, as did Ge₂Sb₂Te₅, the best-measured film, while one laboratory's films and two Te-rich glasses mostly read high. It followed the changes among bulk Ge–Ga–Se glasses, but among like tellurides it did worse than assuming none. Other temperatures are unchecked, and many such glasses soften or crystallise below 600 K.", "at_300_k_w_per_m_k": 0.145, "along_x_y_and_z_at_300_k_w_per_m_k": [0.157, 0.135, 0.144], "by_temperature_w_per_m_k": {"100 K": 0.135, "150 K": 0.141, "200 K": 0.143, "250 K": 0.145, "300 K": 0.145, "400 K": 0.146, "500 K": 0.146, "600 K": 0.146}}, "run_times": ["r²SCAN+rVV10 relaxation, perturbation theory and Allen–Feldman sums in our DFT code (100 atoms): 1,023 s on 16 vCPUs (AMD EPYC)."]}